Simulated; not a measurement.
{"formula": "BaPtPuO6", "space_group": "P-31c", "property": "magnetic ground state among collinear orders", "method": {"name": "r²SCAN", "program": "dft", "known_error": "On compounds of Ce, Yb and the actinides in our tests, it told rightly whether a magnet has a net moment or is an antiferromagnet in 29 of 41, and gave moments to 30 of 43 that have no magnetic order."}, "notes": ["The moments are spins alone, and a site's is that within a sphere whose radius is about 0.4 of its atom's shortest bond.", "The values with spin–orbit coupling rest on a further run, with no atom moved and the spins started along c. All the others leave it out. A small change in an actinide's spin doesn't show that the coupling matters little.", "A partly filled 5f shell has several states in r²SCAN, and a calculation can end in one that is up to 0.1 eV per atom above the lowest, with another gap and another ranking of the magnetic orders.", "The moments on plutonium are the spins alone, without the orbital moment, which opposes the spin and is usually as large or larger. The real moments on plutonium, and their order, may be quite different, or they may vanish.", "r²SCAN puts the filled 5f levels of plutonium too high and the empty ones too low, so the real gap may be much wider than r²SCAN's, as it was by 1.5 to 2 eV in our tests of three dioxides."], "caution": "Some of these results are doubtful; see the notes after them.", "structure": {"cell": {"a": 5.338, "c": 11.898}, "sites": [["Ba", "2b", 0, 0, 0], ["Pt", "2c", "1/3", "2/3", 0.25], ["Pu", "2d", "2/3", "1/3", 0.25], ["O", "12i", 0.0091, 0.3676, 0.1546]], "relaxed_in": "r²SCAN", "starting_structure": "a calculated one from the Alexandria database"}, "values": {"magnetic_order": "ferromagnetic", "kind_of_order_is_decided_in_this_method": false, "net_moment_μB_per_formula_unit": 2.0, "magnetisation_T": 0.16, "site_moments_μB": {"Pu": 2.15, "O": -0.08}, "with_spin_orbit": {"sizes_of_spin_moments_μB": {"Pu": 1.96}, "net_spin_moment_μB_per_formula_unit": 1.9}, "without_it_on_the_same_k_points": {"sizes_of_spin_moments_μB": {"Pu": 2.15}, "net_spin_moment_μB_per_formula_unit": 2.0}, "list_of_orders_from_another_structure_or_filling": [{"order": "spins opposed in none of the Pu–Pu pairs at 5.34 Å, all at 6.68 Å and all at 6.71 Å", "energy_meV_per_magnetic_atom": -0.1}, {"order": "parallel spins", "energy_meV_per_magnetic_atom": 0}, {"order": "spins opposed in 2/3 of the Pu–Pu pairs at 5.34 Å, none at 6.68 Å and half at 6.71 Å", "energy_meV_per_magnetic_atom": 0.3}, {"order": "spins opposed in 2/3 of the Pu–Pu pairs at 5.34 Å, all at 6.68 Å and half at 6.71 Å", "energy_meV_per_magnetic_atom": 0.6}]}, "ground_state": {"method": "r²SCAN", "program": "dft", "energy_above_hull_meV_per_atom": 86}, "notes_on_the_results": {"notes": ["By their coarse meshes of k-points, the list's energies can be several meV off.", "The runs in the list of orders had another structure, spin state or filling of the orbitals than the ground state, so their energies don't measure the coupling of its spins.", "The lowest orders that were compared lie within 1 meV per magnetic atom of each other, so in this method the crystal would order only below about 10 K, if at all, unless other pairs of spins couple more strongly.", "The magnetic order is undecided, since the lowest states are too close to rank with confidence. One of them has opposed spins and no net moment, and the values are for another.", "No state is clearly lower than this one, of those found from 15 collinear starts. The list's distances and energies, per Pu, are from rougher runs with fewer k-points, on one structure close to the final one. With the two compared states relaxed and with the full k-points, the best other state lies 0.1 meV per Pu lower. That is so slight that parallel spins are shown by convention. The gap depends on the order: in r²SCAN and on the same k-points, another state, with opposed spins and no net moment, has a gap that is 0.06 eV wider. The list leaves out further states, from +0.7 up.", "Parallel spins gain 206 meV per Pu on leaving the crystal's symmetry, under which the electrons share a degenerate level's orbitals equally. That comes from filling some of those orbitals rather than others, together with the distortion, and mostly from the filling if the atoms hardly move.", "Spin–orbit coupling, which the search of orders leaves out, splits an f shell's levels by itself, so the real crystal may gain nothing by distorting.", "A distortion to a lower symmetry strains the crystal by up to 0.4% and shifts atoms by up to 0.04 Å, which is averaged out in the structure that is given. Before that averaging, Pu has 6 O (2 at 2.07, 2 at 2.08 and 2 at 2.10 Å)."]}}